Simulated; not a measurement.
{"formula": "NaZn2BO4", "space_group": "I-42m", "property": "band gap", "method": {"name": "HSE06, without phonons or spin–orbit coupling, but for the values that name the coupling", "program": "dft", "known_error": "In our tests on crystals other than halides to which it gave 4 to 6 eV, HSE06 missed 14 measured band gaps by 0.4 eV on average, nearly always too narrow, and 28 edges of absorption by as much, either way."}, "notes": ["Coordinates of k are in the reciprocal axes of the conventional cell."], "values": {"band_gap_eV": 4.37, "gap_type": "indirect", "valence_top_at": "zone-boundary point k = (0.5, 0.5, 0)", "conduction_bottom_at": "Γ", "least_direct_gap_eV": 4.56, "least_direct_gap_at": "Γ", "band_gap_with_spin_orbit_eV": 4.37}, "structure": {"cell": {"a": 4.78, "c": 6.981}, "sites": [["Na", "2a", 0, 0, 0], ["Zn", "4d", 0, 0.5, 0.25], ["B", "2b", 0, 0, 0.5], ["O", "8i", 0.1827, 0.1827, 0.3811]], "relaxed_in": "r²SCAN", "starting_structure": "a calculated one from the Alexandria database"}, "ground_state": {"method": "r²SCAN", "program": "dft", "energy_above_hull_meV_per_atom": 33, "band_gap_eV": 3.09, "magnetic_order": "none"}, "notes_on_the_results": {"notes": ["Spin–orbit coupling doesn't change the gap in r²SCAN on this structure, and so is taken not to change HSE06's."]}, "run_times": {"this_property": ["HSE06 single point with band energies (8 atoms, 75 k-points, bands at 3 k-points): 9 s on 16 vCPUs (Intel Xeon).", "r²SCAN+SOC single point with band energies (8 atoms, 5×5×5 k-mesh, with a search for the band edges over many further k-points): 14 s on 16 vCPUs (Intel Xeon).", "Together these used 6.1 vCPU-minutes.", "Of these, the runs added for a study of the band edges with spin–orbit coupling (methods run: r²SCAN+SOC) used 3.7 vCPU-minutes.", "A calculation may also rest on runs that weren't added for it."]}}